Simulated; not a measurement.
{"formula": "Bi2Ge3O9", "space_group": "P6_3/m", "property": "relaxed structure and ground state", "method": {"name": "vdW-DF3-opt2", "program": "VASP 6.6.1", "in_general": "The crystal is relaxed with density functional theory in VASP, a plane-wave PAW code, using vdW-DF3-opt2, a nonlocal van der Waals functional, with spin. DFT starts from a learned potential's guess (PET-MAD or PET-OMat) where that lies near the starting structure, and from the starting structure too where the guess goes far. A few collinear magnetic orders are tried wherever a moment survives, and the relaxation keeps the starting symmetry unless such an order lowers it. All this is at 0 K, for perfectly ordered crystals, without zero-point energy, spin–orbit coupling or a Hubbard U. VASP gives the energies, forces and stresses, and our own optimiser moves the atoms and the cell, with the stress corrected for the finite cutoff.", "caveats": ["Spin–orbit coupling, which is left out, may narrow this gap. In our tests on 266 insulators with bismuth, pooled over methods from PBE and r²SCAN to hybrids and G₀W₀, it took 0.45 eV off the gap in the median, and up to 1.7."]}, "structure": {"cell": {"a": 6.98, "c": 9.968}, "sites": [["Bi", "4f", "1/3", "2/3", 0.0304], ["Ge", "6h", 0.2936, 0.075, 0.25], ["O", "6h", 0.0673, 0.7952, 0.25], ["O", "12i", 0.0736, 0.6457, 0.6021]], "relaxed_in": "vdW-DF3-opt2", "starting_structure": "a measured one from the Crystallography Open Database", "before_relaxation": {"space_group": "P6_3/m", "cell": {"a": 7.006, "c": 9.786}, "sites": [["Bi", "4f", "1/3", "2/3", 0.0264], ["Ge", "6h", 0.2917, 0.0778, 0.25], ["O", "6h", 0.07, 0.803, 0.25], ["O", "12i", 0.082, 0.651, 0.605]]}}, "values": {"volume_Å3_per_atom": 15.02, "density_g_per_cm3": 6.16, "formation_energy_eV_per_atom": -1.635, "band_gap_eV": 2.93, "least_direct_gap_eV": 2.93, "magnetic_order": "none"}, "measured": ["Measured at an unlisted temperature: a = 7.006 Å and c = 9.786 Å (Zeitschrift für Kristallographie, 1979; COD 9008278). The relaxed volume is 1.1% larger. In the measured cell, the relaxed fractional coordinates put every atom within 0.06 Å of its measured place."], "notes_on_the_results": {"notes": ["Relaxed Bi₂Ge₃O₉: space group P6_3/m, 28 atoms in the primitive cell, 15.02 Å³ per atom, 6.16 g/cm³", "Neighbours: Bi has 6 O (3 at 2.19 and 3 at 2.67 Å) [BiO₃ trigonal pyramid]. Ge has 4 O (2 at 1.75, 1 at 1.77 and 1 at 1.80 Å) [GeO₄ tetrahedron, angles 100 to 115°]. O1 has 2 Ge at 1.77 and 1.80 Å (127° apart). O2 has 1 Ge at 1.75 Å and 2 Bi at 2.19 and 2.67 Å. The shortest Ge–Ge distance is 3.19 Å and Bi–Ge 3.63 Å.", "The strongest bonds, judged by their lengths, form a three-dimensional network, which would be layers without the Bi–O bonds of 2.67 Å or more.", "Formation energy: −1.635 eV per atom, from rhombohedral Bi (space group R-3m), Ge (space group Fd-3m) and O₂ molecules.", "Magnetism: no moments survive from a start with parallel spins.", "Band gap (vdW-DF3-opt2): 2.93 eV, direct, at Γ. Spin–orbit coupling, which is left out, may narrow this gap. In our tests on 266 insulators with bismuth, pooled over methods from PBE and r²SCAN to hybrids and G₀W₀, it took 0.45 eV off the gap in the median, and up to 1.7."]}, "run_times": {"this_calculation": ["VASP, vdW-DF3-opt2 single point (28 atoms, 18 k-points, spin-polarised, light settings): 2.6 min on 32 vCPUs (AMD EPYC).", "The learned potential PET-OMat, finite-difference Hessian to precondition DFT's relaxation, 2 runs (28 atoms): 10 to 12 s each on 4 vCPUs (Intel Xeon).", "VASP, vdW-DF3-opt2 relaxation, 2 runs (28 atoms): 6.4 min (18 k-points, 4 steps) and 8.4 min (75 k-points, 3 steps) on 32 vCPUs.", "VASP, vdW-DF3-opt2 single point with band energies (28 atoms, 48 k-points, bands at 41 k-points): 6.5 min on 32 vCPUs (AMD EPYC).", "Together these used 13 vCPU-hours."]}}